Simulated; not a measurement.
{"formula": "C17H16Cl2N2", "space_group": "P-1", "property": "spin–orbit splittings at the band edges", "method": {"name": "r²SCAN with spin–orbit coupling", "program": "dft", "known_error": "In our tests on 11 semiconductors with no atom heavier than tellurium, r²SCAN's split-off energies were typically 5% under the measured ones (in Carrier and Wei, arXiv:cond-mat/0403409), while its gaps are usually too narrow, and its spin splittings have had only one test against measurement (Sakano et al., arXiv:1205.3005)."}, "notes": ["The bands, and so the gap, were made self-consistent with spin–orbit coupling, with no atom moved.", "The crystal has an inversion, which with time reversal keeps every level twofold, so no band's spins are split.", "Coordinates of k are in the reciprocal axes of the conventional cell.", "The remaining notes are on the crystal's structure and ground state.", "In a crystal of molecules, the gap in r²SCAN+rVV10 was typically 35 to 45% narrower than by G₀W₀ in our tests."], "values": {"r²SCAN_gap_without_the_coupling_eV": 3.22, "r²SCAN_gap_with_the_coupling_eV": 3.22, "valence_top_at": "zone-boundary point k = (0.5, 0.5, 0.5)", "conduction_bottom_at": "near k = (−0.08, 0.25, 0.42)", "valence_spin_splitting_meV": 0, "valence_spin_splitting_coefficient_α_eV_Å": 0, "conduction_spin_splitting_meV": 0, "conduction_spin_splitting_coefficient_α_eV_Å": 0}, "structure": {"cell": {"a": 7.412, "b": 9.137, "c": 11.779, "alpha": 81.77, "beta": 71.97, "gamma": 82.69}, "sites": [["C", "2i", -0.0134, 0.172, 0.3658], ["C", "2i", 0.0626, 0.7246, 0.5511], ["C", "2i", 0.063, 0.2913, 0.5113], ["C", "2i", 0.0763, 0.7194, 0.1331], ["C", "2i", 0.1194, 0.8643, 0.0906], ["C", "2i", 0.1619, 0.0893, 0.34], ["C", "2i", 0.1837, 0.6061, 0.0684], ["C", "2i", 0.2397, 0.2074, 0.4886], ["C", "2i", 0.2669, 0.8969, 0.9857], ["C", "2i", 0.2884, 0.1095, 0.4007], ["C", "2i", 0.3006, 0.0524, 0.945], ["C", "2i", 0.3333, 0.6347, 0.9643], ["C", "2i", 0.3748, 0.78, 0.9236], ["C", "2i", 0.3778, 0.2214, 0.5512], ["C", "2i", 0.4391, 0.2544, 0.8224], ["C", "2i", 0.4542, 0.5323, 0.3326], ["C", "2i", 0.497, 0.307, 0.6885], ["H", "2i", 0.0405, 0.3047, 0.7863], ["H", "2i", 0.0269, 0.3708, 0.5767], ["H", "2i", 0.0348, 0.9543, 0.1391], ["H", "2i", 0.1967, 0.6567, 0.5376], ["H", "2i", 0.2018, 0.0122, 0.2726], ["H", "2i", 0.212, 0.1317, 1.0062], ["H", "2i", 0.3086, 0.3196, 0.8691], ["H", "2i", 0.3408, 0.5201, 0.2942], ["H", "2i", 0.4158, 0.5439, 0.9166], ["H", "2i", 0.3763, 0.7649, 0.3546], ["H", "2i", 0.428, 0.0485, 0.378], ["H", "2i", 0.4066, 0.4947, 0.4284], ["H", "2i", 0.4204, 0.5406, 0.7082], ["H", "2i", 0.4914, 0.8041, 0.8431], ["H", "2i", 0.4466, 0.7229, 0.1435], ["H", "2i", 0.5185, 0.1619, 0.5158], ["N", "2i", 0.3426, 0.2982, 0.6388], ["N", "2i", 0.4205, 0.0961, 0.8463], ["Cl", "2i", 0.1293, 0.4246, 0.1202], ["Cl", "2i", 0.1735, 0.8494, 0.7101]], "relaxed_in": "r²SCAN+rVV10", "starting_structure": "a measured one from the Crystallography Open Database"}, "ground_state": {"method": "r²SCAN+rVV10", "program": "dft", "energy_above_hull_meV_per_atom": 267, "magnetic_order": "none"}, "notes_on_the_results": {"notes": ["Without the coupling, neither edge is a threefold level that lies clear of the other bands, so no split-off energy is given.", "The remaining notes are on the crystal's structure and ground state.", "Its volume ends 7% smaller than in the measured structure from which it began. The calculation leaves out thermal and zero-point expansion."]}, "run_times": {"this_property": ["r²SCAN single point, 2 runs (74 atoms): 10 s (12 k-points) and 40 s (60 k-points) on 16 vCPUs (Intel Xeon).", "r²SCAN single point with band energies, 3 runs (74 atoms, 12 k-points): from 18 s (bands at 95 k-points) to 53 s (bands at 68 k-points) on 16 vCPUs, summing to 1.9 min.", "r²SCAN+SOC single point with band energies (74 atoms, 12 k-points, with a search for the band edges over many further k-points): 47 s on 16 vCPUs (Intel Xeon).", "Together these used 56 vCPU-minutes."]}}